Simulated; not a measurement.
{"formula": "Cr2TiTe4", "space_group": "Cm", "property": "Bader charges", "method": {"name": "r²SCAN, with Bader's analysis of the density", "program": "our DFT code", "known_error": "In our tests on over 100 crystals, our DFT code's and VASP's mean charges of an element differed by 0.01 e in the median, and by about 0.3 e at most, in perchlorates, where our DFT code's match a calculation with all the electrons."}, "notes": ["Sites are numbered by element in the order of the structure's list, and are given only where an element's atoms differ by 0.05 e or more.", "A Bader charge is not an oxidation state: in a salt it's usually smaller, and in an alloy it also counts how the atoms share the space.", "Our own script averages the atoms' charges, and gives any maximum of the density on a bond between two like atoms of a non-metal or metalloid to those atoms.", "Electrons between the atoms, as in an electride, count as an atom's unless the density has a maximum there.", "The values leave out spin–orbit coupling.", "The remaining notes are on the crystal's structure and ground state.", "r²SCAN can give a metal moments that are too large, or that the real one lacks, and can choose the wrong order."], "values": {"mean_charges_e": {"Cr": 0.96, "Ti": 1.43, "Te": -0.84}, "charges_of_unlike_sites_e": {"Te1": -0.85, "Te2": -0.79, "Te3": -0.83, "Te4": -0.89}, "mean_basin_volumes_Å3": {"Cr": 13.0, "Ti": 11.7, "Te": 34.9}}, "structure": {"cell": {"a": 14.404, "b": 3.962, "c": 6.954, "beta": 116.76}, "sites": [["Cr", "2a", 0, 0, 0], ["Cr", "2a", 0.2586, 0, 0.2837], ["Ti", "2a", 0.5142, 0, 0.5729], ["Te", "2a", 0.1422, 0, 0.8324], ["Te", "2a", 0.3742, 0, 0.7347], ["Te", "2a", 0.6236, 0, 0.3049], ["Te", "2a", 0.8936, 0, 0.2552]], "relaxed_in": "r²SCAN", "starting_structure": "a calculated one from the Alexandria database"}, "ground_state": {"method": "r²SCAN", "program": "our DFT code", "energy_above_hull_meV_per_atom": 22, "magnetic_order": "ferromagnetic"}, "notes_on_the_results": {"notes": ["The remaining notes are on the crystal's structure and ground state.", "The crystal lies 22 meV per atom above another structure of this formula, one from the Materials Project in space group C2/m."]}, "run_times": {"this_property": ["Our DFT code, r²SCAN single point with Bader charges (7 atoms, 512 k-points, spin-polarised): 34 s on 16 vCPUs (AMD EPYC)."]}}